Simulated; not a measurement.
{"material": "amorphous In₆₇Hf₁₉Zn₁₄ oxide", "family": "amorphous oxide semiconductors", "design": {"base": "In", "second": "Hf", "second_percent": 19, "third": "Zn", "third_percent": 14, "fourth": null, "fourth_percent": 0}, "nominal_atomic_percent": {"Hf": 7.52, "In": 26.53, "O": 60.4, "Zn": 5.54}, "method": "One cell of this glass, which learned potentials quenched from the melt and DFT then relaxed. One cell's values scatter about the glass's. Springs kept the hot anions from pairing. So fast a quench leaves more disorder than a real glass has, and the composition may really crystallise or unmix. VASP then calculated the cells in r²SCAN+rVV10 at one k-point, without spin. A cell counts as relaxed if no force is over 0.15 eV/Å. A learned potential proposes how the ions follow a strain or a field, and directions in which it slides are pinned. That can leave one cell's modulus a fifth too high. The moduli are Voigt's averages, an upper bound. Neighbours are counted within 1.32 times the cation's usual distance to its three nearest anions, and their means are over the cations. The mean bond length averages each kind of bond's median. The formation energy is from the elements' crystals and molecules, whose runs had their own cutoff and k-meshes, with no correction. The electrons' responses are plain r²SCAN's. ε∞ is from our DFT code, by perturbation theory on a 3×3×3 mesh, with the cells as VASP had relaxed them. The ions' part of κ is VASP's, with Born charges from a finite field at one k-point. The spectrum is VASP's, of independent electrons on a 3×3×3 mesh, with the empty bands raised by HSE06's shift. Tauc's line is fitted where α is 30,000 to 200,000 per cm, and no gap is given where it ends well below the cells' lowest transitions. The index is at 633 nm, from our DFT code's ε∞, with that spectrum's dispersion.", "check_against_measurements": {"summary": "Against measurements on dense films and bulk glasses of oxides and oxynitrides, this method's mean error, and its root-mean-square error in a change, were: density 1% low and 5% (45 cases); Young's modulus 18% low and 21% (29 cases); index 1% high and 3% (34 cases); dielectric constant κ 3% low and 37% (76 cases); Tauc gap 13% low and 23% (31 cases, and 1 with no value). Over amorphous materials of all sorts, they were 1% high and 2% for 50 bond lengths, and 1% high and 13% for 53 coordination numbers. No formation energy or thermal conductivity was compared. Those cases had ε∞ from VASP's finite field at one k-point, so the index and κ with our DFT code's ε∞ haven't been compared with measurements.", "properties": {"density": {"bar": "met", "least_change_taken_as_resolved": "12%"}, "Young's modulus": {"bar": "missed, with an error in a change of 21% (23% among films), against a bar of 11% and 64% for predicting no change", "least_change_taken_as_resolved": "26%"}, "refractive index": {"bar": "missed, with an error in a change of 4.1% among films, against a bar of 3.5% and 19% for predicting no change", "least_change_taken_as_resolved": "7%"}, "dielectric constant κ": {"bar": "missed, with an error in a change of 37% (45% among films), against a bar of 15% and 90% for predicting no change", "least_change_taken_as_resolved": "57%"}, "mean bond length": {"bar": "missed, with an error in a change of 2.7% among films, against a bar of 2% and 22% for predicting no change", "least_change_taken_as_resolved": "4%"}, "mean coordination number": {"bar": "missed, with an error in a change of 13% (15% among films), against a bar of 10% and 69% for predicting no change", "least_change_taken_as_resolved": "17%"}}}, "atoms_in_the_cell": {"Hf": 8, "In": 26, "O": 60, "Zn": 5}, "density_g_per_cm3": 7.341, "youngs_modulus_gpa": 119.29, "mean_coordination": 5.564, "mean_bond_length_angstrom": 2.127, "formation_energy_ev_per_atom": -2.22, "static_dielectric_constant": 18.715, "refractive_index": 2.139, "bulk_modulus_gpa": 114.241, "shear_modulus_gpa": 44.982, "electronic_dielectric_constant": 4.37, "hse06_gap_between_levels_at_gamma_ev": 2.618, "failures": [], "structure_from_the_learned_potential": {"cubic_cell_side_angstrom": 10.895, "positions_angstrom": {"Hf": [[8.619, 4.803, 9.96], [7.074, 9.658, 5.631], [9.868, 7.286, 4.977], [2.826, 0.687, 9.149], [1.714, 8.993, 7.359], [0.825, 5.027, 1.428], [9.104, 6.897, 1.612], [1.899, 6.043, 5.838]], "In": [[8.162, 7.504, 7.949], [0.339, 1.519, 6.814], [5.406, 5.001, 8.982], [3.951, 6.041, 2.574], [0.842, 10.514, 4.446], [9.298, 9.912, 2.441], [8.578, 1.786, 4.786], [9.431, 4.537, 6.573], [1.85, 3.025, 3.722], [0.097, 9.576, 10.324], [5.883, 1.461, 2.633], [1.304, 8.119, 2.301], [9.355, 2.022, 1.764], [6.18, 8.939, 2.496], [3.084, 10.892, 1.528], [3.097, 7.989, 10.234], [0.034, 2.399, 9.794], [7.939, 2.025, 7.98], [3.076, 3.542, 7.564], [7.794, 10.285, 10.537], [3.784, 0.804, 5.571], [5.69, 3.779, 5.402], [3.139, 2.999, 0.582], [5.909, 2.014, 10.432], [0.653, 5.875, 9.221], [4.048, 8.446, 5.259]], "O": [[7.932, 8.627, 1.33], [5.968, 8.06, 4.51], [3.098, 7.45, 6.822], [0.159, 10.379, 6.416], [4.434, 6.542, 9.906], [2.671, 4.177, 5.299], [2.268, 6.718, 1.095], [9.117, 9.164, 9.161], [7.559, 10.218, 3.67], [5.373, 3.139, 1.314], [0.205, 3.363, 2.374], [10.848, 5.525, 5.325], [7.733, 2.696, 3.093], [10.831, 6.364, 2.684], [10.571, 8.839, 3.79], [4.905, 10.526, 2.524], [1.154, 10.473, 8.755], [6.975, 3.544, 9.377], [1.671, 1.48, 10.755], [5.351, 7.216, 1.692], [10.01, 0.779, 3.439], [1.248, 7.845, 9.162], [8.183, 6.154, 6.052], [10.197, 5.833, 0.121], [2.603, 9.899, 5.762], [9.361, 3.132, 0.071], [6.574, 8.722, 7.415], [10.193, 2.794, 5.621], [3.839, 1.505, 7.525], [0.617, 7.728, 6.221], [7.145, 6.248, 9.399], [7.831, 5.39, 1.016], [2.166, 9.804, 3.066], [1.729, 5.151, 7.643], [9.52, 3.606, 8.454], [10.46, 8.443, 1.101], [2.867, 7.002, 4.098], [9.609, 6.053, 8.423], [3.001, 1.853, 2.383], [9.721, 0.104, 0.586], [8.435, 6.987, 3.492], [8.864, 8.641, 6.143], [6.745, 0.633, 9.02], [4.154, 0.858, 10.692], [7.208, 1.002, 0.981], [3.539, 9.645, 8.648], [2.114, 9.463, 0.382], [9.781, 1.06, 8.424], [5.194, 10.24, 5.706], [1.782, 1.445, 5.097], [8.034, 0.445, 6.317], [4.096, 3.417, 9.614], [1.529, 2.288, 8.263], [2.688, 4.441, 2.213], [7.566, 3.214, 6.213], [1.299, 4.248, 10.486], [5.126, 2.027, 4.534], [5.744, 5.075, 3.732], [6.006, 9.187, 10.422], [4.827, 4.624, 7.042]], "Zn": [[6.733, 4.309, 2.149], [9.431, 10.188, 7.492], [5.491, 9.749, 8.627], [6.93, 6.385, 4.563], [6.06, 7.309, 10.745]]}}, "structure_relaxed_by_dft": {"cubic_cell_side_angstrom": 10.884, "positions_angstrom": {"Hf": [[8.622, 4.799, 9.948], [7.083, 9.647, 5.618], [9.866, 7.258, 4.947], [2.839, 0.676, 9.146], [1.69, 8.984, 7.346], [0.819, 5.04, 1.43], [9.079, 6.92, 1.597], [1.907, 6.024, 5.823]], "In": [[8.158, 7.482, 7.929], [0.35, 1.496, 6.844], [5.415, 5.001, 8.975], [3.95, 6.033, 2.584], [0.832, 10.517, 4.445], [9.29, 9.909, 2.44], [8.552, 1.801, 4.787], [9.461, 4.52, 6.571], [1.854, 3.015, 3.728], [0.097, 9.58, 10.318], [5.833, 1.479, 2.61], [1.308, 8.102, 2.329], [9.357, 2.03, 1.778], [6.165, 8.938, 2.495], [3.069, 0.018, 1.512], [3.124, 7.999, 10.193], [0.038, 2.372, 9.817], [7.939, 2.021, 7.967], [3.077, 3.534, 7.569], [7.755, 10.266, 10.517], [3.79, 0.784, 5.557], [5.666, 3.775, 5.403], [3.137, 3.024, 0.584], [5.904, 2.023, 10.408], [0.661, 5.871, 9.21], [4.08, 8.417, 5.331]], "O": [[7.908, 8.641, 1.289], [5.953, 8.065, 4.5], [3.084, 7.418, 6.852], [0.162, 10.347, 6.414], [4.413, 6.501, 9.929], [2.712, 4.173, 5.286], [2.245, 6.704, 1.103], [9.1, 9.142, 9.163], [7.543, 10.205, 3.664], [5.367, 3.168, 1.299], [0.219, 3.356, 2.38], [10.861, 5.489, 5.277], [7.725, 2.703, 3.079], [10.779, 6.357, 2.694], [10.56, 8.832, 3.796], [4.872, 10.514, 2.55], [1.141, 10.482, 8.734], [6.983, 3.538, 9.352], [1.686, 1.461, 10.774], [5.321, 7.228, 1.689], [9.989, 0.787, 3.455], [1.246, 7.848, 9.143], [8.217, 6.132, 6.008], [10.19, 5.851, 0.111], [2.599, 9.863, 5.727], [9.354, 3.147, 0.092], [6.546, 8.635, 7.363], [10.189, 2.764, 5.638], [3.83, 1.499, 7.514], [0.607, 7.69, 6.217], [7.147, 6.237, 9.399], [7.82, 5.402, 1.008], [2.103, 9.845, 3.015], [1.703, 5.119, 7.623], [9.547, 3.597, 8.465], [10.459, 8.449, 1.112], [2.849, 7.014, 4.099], [9.598, 6.035, 8.406], [3.052, 1.87, 2.4], [9.709, 0.128, 0.587], [8.396, 7.057, 3.469], [8.857, 8.626, 6.126], [6.73, 0.628, 8.991], [4.165, 0.858, 10.681], [7.173, 0.989, 0.973], [3.527, 9.642, 8.592], [2.138, 9.47, 0.334], [9.763, 1.05, 8.437], [5.207, 10.23, 5.814], [1.785, 1.447, 5.116], [8.035, 0.441, 6.313], [4.1, 3.42, 9.598], [1.538, 2.281, 8.288], [2.675, 4.446, 2.229], [7.554, 3.219, 6.207], [1.299, 4.236, 10.49], [5.165, 1.999, 4.547], [5.728, 5.073, 3.735], [5.963, 9.165, 10.351], [4.823, 4.64, 7.039]], "Zn": [[6.738, 4.315, 2.152], [9.421, 10.169, 7.491], [5.491, 9.748, 8.538], [6.924, 6.385, 4.559], [6.063, 7.295, 10.741]]}}, "run_times": ["r²SCAN response to a field in our DFT code, 3 runs (98 to 99 atoms): 34 to 40 s each on one H100."]}